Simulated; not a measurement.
{"title": "In(CH₃)₃(g) → In(CH₃)₂* + CH₃*, at the two atoms of one dimer (bare Ga and bare As) on GaAs(001)-c(4×4)α", "sort": "dissociative adsorption", "process": "epitaxy on GaAs from the vapour, or its doping, pretreatment or contamination", "equation": "In(CH₃)₃(g) → In(CH₃)₂* + CH₃*", "surface": "GaAs(001)-c(4×4)α: blocks of three Ga–As dimers on a whole layer of As. It is clean. The site is the two atoms of one dimer (Ga and As), which are bare. That dimer is the middle one of its block. In the equation, * marks a group on the surface.", "molecules": ["trimethylindium"], "series": [{"series": "dissociative adsorption, as the face changes (reaction: In(CH₃)₃(g) → In(CH₃)₂* + CH₃*; crystal: GaAs; cover of the other sites: none)", "what_changes": "the face", "here": "(001)-c(4×4)α, at the two atoms of one dimer (bare Ga and bare As)"}, {"series": "dissociative adsorption, as the reaction changes (crystal: GaAs; face: (001)-c(4×4)α; cover of the other sites: none; at the two atoms of one dimer (bare Ga and bare As))", "what_changes": "the reaction", "here": "In(CH₃)₃(g) → In(CH₃)₂* + CH₃*"}], "method": {"slab": "The slab has 8 atomic layers, and was built at the bulk's r²SCAN+rVV10 lattice constants. Its lowest two layers are held, as is the underside's ending of H on three dangling bonds in four. The top's reconstruction and cover were chosen, and weren't tested against others. For this record DFT relaxed all but the 28 held atoms of the slab's 74 (Ga₂₇As₃₅H₁₂), in a periodic cell of 11.30 by 11.30 Å at 90° (1.28 nm²) that is 30 Å high.", "dft": "Plane-wave PAW DFT in our DFT code, with a cutoff of 510 eV (around which the plane waves fade out), a 2×2 mesh of k-points shifted from Γ by 0.5 and 0.5 of a step, Gaussian smearing of 0.02 eV and a dipole correction. Each gas is one molecule in a box, at the same cutoff. Structures were converged on r²SCAN+rVV10's own forces, to 0.03 eV/Å unless a doubt says otherwise, by our optimiser, in which a learned potential only chooses the next point. Each energy is then a single point with a search for lower electronic states, magnetic ones included. The values in HSE06-D3(BJ), rev-vdW-DF2 and RPBE are such single points on r²SCAN+rVV10's structures, and not those methods' own minima or saddles. RPBE has no dispersion term, so can put a state that dispersion binds, as it does a large adsorbed molecule, far too high.", "search": "Paths were searched with the potential PET-MAD (PET-MAD-S 1.6, learned from r²SCAN without spin), with D3(BJ) added. From 2 choices of reacting atoms it relaxed 110 poses with the bonds half made, tried to climb from 22 of them to saddles, and drove the bonds from 10 other starts, and found 6 paths, repeats included. The choices were of these sorts: In(CH₃)₂ goes to the Ga atom and CH₃ to the As atom; In(CH₃)₂ goes to the As atom and CH₃ to the Ga atom. One of the lowest paths was then tried in DFT. A lower path, or another reaction altogether, may exist. Any barrier between the gas and the path's start wasn't searched for in DFT.", "zero_point_terms": "They are harmonic, from the vibrations of 19 atoms at and around the reacting bonds, with all the others held. Each is for r²SCAN+rVV10's own states, and needn't suit a method whose value is between others."}, "known_errors": ["This sort of step missed our check against measurements. Against 3 measured activation energies of hydrides' and HCl's sticking on Si(001) and Ge(001), with zero-point terms added and the lowest of our mechanisms for each, r²SCAN+rVV10 was off by 0.33 eV on average (98% of their mean size), and too low in each. On the same structures the error was 0.26 eV (77%) in HSE06-D3(BJ), 0.21 eV (62%) in rev-vdW-DF2, 0.19 eV (57%) in RPBE. An apparent activation energy of sticking is only a rough measure of the saddle's energy from the gas.", "In 94 random steps of this kind, a second search with two to four times the tries found a path more than 0.1 eV lower, or one with no barrier, in 6, where barriers averaged 1.0 eV. Six slower ones hadn't ended, and neither search can find a mechanism that wasn't among its routes.", "On our structures, mostly of non-metals, VASP's single points repeated 133 of r²SCAN+rVV10's barriers to 0.008 eV on average (1% of their mean size), and 159 reaction energies to 0.012 eV (1%). A finer k-mesh moved such values by under 0.01 eV on average (under 1%), and by 0.17 eV at most.", "Energies are electronic ones, extrapolated to no smearing, with no zero-point, thermal or entropy terms and no spin–orbit coupling. They hold for this slab and coverage, and the slab's size wasn't varied for this case."], "doubts": ["Some of these results are doubtful; see the notes after them."], "reacting_bonds": {"site_and_mechanism": "In(CH₃)₂ goes to the As atom and CH₃ to the Ga atom", "bonds_to_form": ["In75–As6", "C76–Ga4"], "bonds_to_break": ["In75–C76"]}, "outcome": "No barrier was found along this path. DFT followed it downhill to the reacted state. It starts 0.30 eV below the reactants apart, with the gas's nearest atom 3.3 Å from one of the surface's. The gas can also stay whole, as the adsorbed complex, and the barrier from that is unknown.", "values": [{"quantity": "barrier from the path's start to its end", "definition": "No saddle was found, in r²SCAN+rVV10. The other methods didn't test that.", "eV": {"r²SCAN+rVV10": 0.0}}, {"quantity": "adsorption energy", "definition": "The energy of the adsorbed complex less that of the reactants apart. It's negative where the gas binds, before it reacts. Only places near the reacting sites were searched.", "eV": {"r²SCAN+rVV10": -0.59, "HSE06-D3(BJ)": -0.76, "rev-vdW-DF2": -0.5, "RPBE": 0.14}, "agreement": "The slab's 3 methods with dispersion agree on the sign, and span 0.26 eV, or 44% of r²SCAN+rVV10's value. RPBE, without dispersion, has the opposite sign to r²SCAN+rVV10.", "zero_point_term_to_add_eV": {"r²SCAN+rVV10": 0.02}}, {"quantity": "reaction energy", "definition": "The energy of the path's end less that of the reactants apart. It's negative where the step releases energy. The product is the minimum in which this path ends, and may not be the lowest.", "eV": {"r²SCAN+rVV10": -1.88, "HSE06-D3(BJ)": -2.08, "rev-vdW-DF2": -1.58, "RPBE": -0.67}, "agreement": "The slab's 3 methods with dispersion agree on the sign, and span 0.50 eV, or 27% of r²SCAN+rVV10's value. RPBE, without dispersion, has the same sign as r²SCAN+rVV10.", "zero_point_term_to_add_eV": {"r²SCAN+rVV10": 0.08}}], "states": {"about": "All of these are r²SCAN+rVV10's, unless a key names another method. An atom's number is its place in the cell, and a bonded neighbour is any atom within about 1.3 times the sum of the covalent radii, which at a saddle can be a mere contact. Energies count from the surface before the step, with any arriving gas far away. Bader's charges are left out where their basins were doubtful, and on a slab with covalent bonds between like atoms, where their signs can mislead. Löwdin's are on another scale, and are too positive by the electrons that their orbitals miss, as their mean shows. A slab's gap and edges are those of the whole thin slab at its k-points, surface states and underside included, so they aren't the material's own. Those points omit Γ, so they can overstate even the slab's gap, and serve only to compare states. Where a molecule has no bound empty level, its LUMO is a state of its box. The dipole is the whole cell's, and is positive where its positive end is on top.", "in_order": [{"state": "the surface before the step", "is": "a minimum", "bonded_neighbours_Å": {"Ga4": "As10 2.40, As11 2.40, As6 2.47", "As6": "Ga4 2.47, As12 2.50, As14 2.51"}, "loewdin_charges_e": {"Ga4": 0.25, "As6": 0.02, "mean of all atoms": 0.03}, "gap_eV": {"r²SCAN+rVV10": 1.15, "HSE06-D3(BJ)": 1.59}, "band_edges_from_the_vacuum_eV": {"r²SCAN+rVV10": {"highest_filled": -4.95, "lowest_empty": -3.79}, "HSE06-D3(BJ)": {"highest_filled": -5.14, "lowest_empty": -3.54}}, "dipole_e_Å": -0.17}, {"state": "the arriving gas", "is": "a molecule of InC₃H₉", "lengths_Å": {"In75–C76": 2.17}, "bonded_neighbours_Å": {"In75": "C84 2.17, C80 2.17, C76 2.17", "C76": "H78 1.09, H79 1.09, H77 1.09, In75 2.17"}, "loewdin_charges_e": {"In75": 1.01, "C76": -0.81, "mean of all atoms": 0.03}, "homo_lumo_gap_eV": {"r²SCAN+rVV10": 4.76, "HSE06-D3(BJ)": 5.4}}, {"state": "the adsorbed complex", "is": "a minimum off the path, the lowest that was found with the gas whole and none of the step's bonds parted, which may lie at another site", "energy_eV": -0.59, "lengths_Å": {"In75–C76": 2.2, "In75–As6": 2.93, "C76–As6": 3.53}, "bonded_neighbours_Å": {"As6": "Ga4 2.47, As12 2.49, As14 2.50, In75 2.93", "In75": "C84 2.18, C80 2.18, C76 2.20, As6 2.93", "C76": "H78 1.09, H77 1.09, H79 1.09, In75 2.20"}, "loewdin_charges_e": {"As6": 0.07, "In75": 0.82, "C76": -0.79, "mean of all atoms": 0.03}, "gap_eV": {"r²SCAN+rVV10": 1.13, "HSE06-D3(BJ)": 1.58}, "dipole_e_Å": -0.34}, {"state": "the path's start", "is": "no minimum, but the point from which DFT's free relaxation began, as the potential's search placed it", "energy_eV": -0.3, "lengths_Å": {"In75–As6": 4.25, "C76–Ga4": 3.66, "In75–C76": 2.18}}, {"state": "the path's end", "is": "a minimum", "energy_eV": -1.88, "lengths_Å": {"In75–As6": 3.0, "C76–Ga4": 1.96, "In75–C76": 5.96}, "bonded_neighbours_Å": {"Ga4": "C76 1.96, As10 2.48, As11 2.50, As6 2.67", "As6": "As12 2.47, As14 2.50, Ga4 2.67, In75 3.00", "In75": "C80 2.16, C84 2.16, As13 2.93, As6 3.00", "C76": "H79 1.09, H77 1.09, H78 1.09, Ga4 1.96"}, "loewdin_charges_e": {"Ga4": 0.36, "As6": -0.04, "In75": 0.75, "C76": -0.74, "mean of all atoms": 0.03}, "gap_eV": {"r²SCAN+rVV10": 1.16, "HSE06-D3(BJ)": 1.61}, "dipole_e_Å": 0.09, "other_bonds_since_the_reactants": "As13–In75 formed"}]}, "structures": {"about": "Positions in Å of the reacting groups and the atoms that hold them, with the vacuum along +z. The slab is periodic in its plane, so two bonded atoms may be printed a cell apart. The minima and saddles are r²SCAN+rVV10's.", "the path's start": "Ga4 6.48 6.48 16.23; As6 8.18 8.18 16.81; As10 7.13 4.30 15.48; As11 4.29 7.13 15.48; As12 9.85 7.09 15.29; As13 12.68 10.17 15.72; As14 7.09 9.85 15.29; In75 6.52 7.12 20.58; C76 5.61 5.39 19.62; H77 5.18 4.81 20.44; H78 4.80 5.64 18.93; H79 6.33 4.74 19.12; C80 5.37 8.94 20.77; H81 4.93 8.96 21.77; H82 5.99 9.83 20.66; H83 4.55 8.99 20.04; C84 8.40 6.82 21.61; H85 9.17 6.47 20.92; H86 8.76 7.72 22.10; H87 8.27 6.04 22.36", "the path's end": "Ga4 6.42 6.35 16.83; As6 8.34 8.21 16.71; As10 7.11 4.40 15.47; As11 4.44 7.09 15.49; As12 9.88 7.04 15.18; As13 12.68 10.08 15.66; As14 7.13 9.87 15.27; In75 10.74 9.64 17.81; C76 6.08 6.05 18.74; H77 5.77 6.97 19.22; H78 5.30 5.30 18.86; H79 6.99 5.69 19.23; C80 9.64 11.27 18.71; H81 9.30 10.91 19.68; H82 10.29 12.13 18.83; H83 8.78 11.53 18.09; C84 12.05 8.15 18.66; H85 12.50 7.55 17.87; H86 12.82 8.70 19.20; H87 11.51 7.49 19.35"}, "notes_on_the_results": {"doubts": ["Off the path, the search met a minimum at -1.13 eV in r²SCAN+rVV10, in which bonds have already changed (In75–C80 parted). So there may be an easier way, and no value counts from it."]}, "run_times": ["relaxations with the learned potential PET-MAD and D3(BJ) (74 atoms): 33 s on 8 vCPUs (Intel Xeon).", "search for the step's paths with the learned potential PET-MAD and D3(BJ) (87 atoms): 1,927 s on 16 vCPUs (AMD EPYC).", "r²SCAN+rVV10 relaxation in our DFT code, with the learned potential PET-MAD choosing the steps, 4 runs (74 to 87 atoms): 98 to 1,063 s each on 16 vCPUs (AMD EPYC, Intel Xeon).", "r²SCAN+rVV10 single point in our DFT code, with a search for lower electronic states, 6 runs (74 to 87 atoms): 157 to 858 s each on 16 vCPUs (AMD EPYC, Intel Xeon).", "r²SCAN+rVV10 relaxation of a molecule in our DFT code, with the learned potential PET-MAD choosing the steps (13 atoms): 17 s on 8 vCPUs (AMD EPYC).", "r²SCAN+rVV10 single point of a molecule in our DFT code, with a search for lower electronic states (13 atoms): 26 s on 8 vCPUs (AMD EPYC).", "r²SCAN+rVV10 search for saddles and their ends in our DFT code, with the learned potential PET-MAD choosing the steps (87 atoms): 1,879 s on 16 vCPUs (Intel Xeon).", "rev-vdW-DF2 single point of a molecule in our DFT code, with a search for lower electronic states (13 atoms): 21 s on 8 vCPUs (AMD EPYC).", "RPBE single point of a molecule in our DFT code, with a search for lower electronic states (13 atoms): 12 s on 8 vCPUs (AMD EPYC).", "HSE06-D3(BJ) single point of a molecule in our DFT code, with a search for lower electronic states (13 atoms): 28 s on 8 vCPUs (AMD EPYC).", "rev-vdW-DF2 single point in our DFT code, with a search for lower electronic states (74 atoms): 177 s on 16 vCPUs (Intel Xeon).", "RPBE single point in our DFT code, with a search for lower electronic states (74 atoms): 233 s on 16 vCPUs (Intel Xeon).", "HSE06-D3(BJ) single point in our DFT code, with a search for lower electronic states (74 atoms): 36 s on one H100.", "rev-vdW-DF2 single points on 2 structures in our DFT code, with a search for lower electronic states (87 atoms): 306 s on 16 vCPUs (AMD EPYC).", "RPBE single points on 2 structures in our DFT code, with a search for lower electronic states (87 atoms): 332 s on 16 vCPUs (AMD EPYC).", "HSE06-D3(BJ) single points on 2 structures in our DFT code, with a search for lower electronic states (87 atoms): 56 s on one H100.", "r²SCAN+rVV10 force constants by finite differences in our DFT code, 3 runs (74 to 87 atoms): 839 to 3,430 s each on 16 vCPUs (AMD EPYC, Intel Xeon).", "r²SCAN+rVV10 force constants by finite differences in our DFT code (13 atoms): 400 s on 8 vCPUs (AMD EPYC)."]}